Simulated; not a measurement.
{"what": "The passage of one V atom through monolayer 1H-MoS₂ with two neighbouring empty S columns.", "series": ["Metals through monolayer 1H-MoS₂ with two neighbouring empty S columns (the metal changes)", "V through openings in monolayer 1H-MoS₂ (the opening changes)"], "method": "Plane-wave PAW DFT in our DFT code, with a smooth cutoff about 450 eV, Gaussian smearing of 0.01 eV, a dipole correction and a search for lower electronic states at each minimum and top. Structures, and every value that names no other method, are from r²SCAN+rVV10 on Γ alone, at its own lattice constant. The values of HSE06+rVV10, rev-vdW-DF2, RPBE are single points at those structures, and not their own minima or saddles. HSE06's rVV10 has our DFT code's own fitted damping. RPBE has no dispersion. Each value under energies includes the change that r²SCAN+rVV10 gave on a Γ-centred 3×3 k-mesh. The periodic cell is neutral, with one guest, and the sheet free-standing, with no substrate, metal film or field. Energies are static, with no zero-point or thermal terms, and with collinear spin and no spin–orbit coupling.", "search": "The learned potential PET-MAD-S 1.6 proposed the structures: it dropped the atom on up to ten spots of each face (or of one, where they're alike) and put it at 16 random places in the sheet, all within 3.0 Å of the defect's middle, and relaxed 14 ways through, of which 3 had their minima relaxed in DFT. The minima and tops given here were then relaxed in r²SCAN+rVV10, with every atom free and the cell fixed, the tops by a climbing elastic band. The atom was also dropped into the widest channel in r²SCAN+rVV10 itself. The path is the lowest over all those hops, which may be joined through copies by symmetry. Hops that looked far lower than the highest weren't climbed. No search was made for a path on which one of the sheet's atoms goes on in the guest's place, so a lower route may exist. The landings and the path were chosen on the coarser k-mesh. In choosing the deepest minimum, one more within 0.15 eV of the lowest was also compared on the finer one.", "lab_check": "The barriers are unchecked, as we found no measured one for a metal's passage through a known opening. Against related measurements, mostly on supported sheets or bulk crystals, r²SCAN+rVV10 missed two of our marks. Taking a top under the free atom's energy plus 0.3 eV as passable, it gave 4 of 5 reported outcomes (3 of them inferred with DFT's help), but not the only one that was blocked, Au at bilayer silica. For K on graphene it gave a binding 46% (0.46 eV) stronger, and a height just over 7% lower, than those on graphite, against marks of 25% and 7%. It met our marks on 6 bond lengths in graphene's holes (1.2% off on average; 4 are EXAFS fits of N-doped carbon powders) and on adatoms' sites and magnetism (5 of 6 right, but not Co's site).", "known_errors": "The search can miss a lower path or minimum. A second one, with other random starts and twice the effort, moved 5 of 58 random cases' barriers by over 0.1 eV: one down by 0.4 eV (53%), and four up by 8 to 14%. Another learned potential led DFT to a barrier over 0.1 eV lower in 2 of 27 (by 4 to 5%), and to such a deeper minimum in 1 of 28 (by 7% of its binding). Cells about twice as large moved 10 barriers by 0.05 eV on average (1.5% of their mean, but 45% of the smallest), and their binding energies by up to 7%, though the cases that depend most on the k-mesh weren't among them. In 4 cases VASP, on the same structures, differed by up to 0.02 eV in the barrier (at most 8%) and up to 0.13 eV in the binding energy (29% of that one).", "definitions": "A minimum counts if the guest has pulled none of the sheet's atoms from its place and lies within 3.8 Å of the defect's axis, or else only where no other was found. A landing is the lowest such one that an atom dropped from that side relaxed into, which can lie within the sheet, or at which the proposed paths stopped at over 2.1 Å from the middle on that side, if the way from there has the same top. A barrier is the path's top over that landing, so it leaves out the energy to get away again afterwards. The binding energy is the free atom's and the empty sheet's, less that of the deepest minimum that counts, which needn't lie on the path. A height is over the sheet's middle plane, as that lies about the atom. The solid metal is bcc V.", "empty_sheet": {"cell": "Mo27S50", "unstrained_lattice_constant_A": 3.172, "faces_are_alike": true, "widest_straight_channel_radius_to_the_nuclei_A": 1.66, "cell_moment_muB": {"r²SCAN+rVV10": 0.0, "HSE06+rVV10": 0.0, "rev-vdW-DF2": 0.0, "RPBE": 0.0}, "highest_filled_and_lowest_empty_level_from_the_upper_vacuum_eV": {"r²SCAN+rVV10": [-6.01, -5.29], "HSE06+rVV10": [-6.29, -5.13]}, "about": "This is the lowest form that was found from starts near the plain cut. One whose atoms have hopped to other sites could be lower.", "largest_move_as_the_opening_relaxed_A": 0.32}, "free_atom_moment_muB": {"r²SCAN+rVV10": 5.0, "HSE06+rVV10": 5.0, "rev-vdW-DF2": 5.0, "RPBE": 5.0}, "outcome": "A trap lies on the path, out of which the atom has to climb about 1.6 eV in r²SCAN+rVV10, more than the barrier from above. In r²SCAN+rVV10 the cell's moment is 1 μB at the upper landing and 3 at the top, so the barrier assumes that the spin changes freely on the way. In r²SCAN+rVV10 the opening holds the atom 2.2 eV more tightly than the perfect sheet does, so getting away costs more than passing. In its deepest minimum the guest has taken the site of one S, which it has pushed 1.6 Å away. That minimum still counts, as that atom keeps at least half of its bonds.", "energies": {"barrier_from_above_eV": {"r²SCAN+rVV10": 1.38, "HSE06+rVV10": 1.21, "rev-vdW-DF2": 1.56, "RPBE": 1.63}, "binding_energy_eV": {"r²SCAN+rVV10": 4.68, "HSE06+rVV10": 4.23, "rev-vdW-DF2": 5.1, "RPBE": 4.36}, "top_over_the_free_atom_eV": {"r²SCAN+rVV10": -3.01, "HSE06+rVV10": -2.89, "rev-vdW-DF2": -3.32, "RPBE": -2.41}, "top_over_the_deepest_minimum_eV": {"r²SCAN+rVV10": 1.67, "HSE06+rVV10": 1.34, "rev-vdW-DF2": 1.78, "RPBE": 1.95}, "deepest_minimum_over_the_solid_metal_eV": {"r²SCAN+rVV10": 0.24}, "top_over_the_solid_metal_eV": {"r²SCAN+rVV10": 1.9}, "deepest_minimum_over_an_adatom_on_the_perfect_sheet_eV": {"r²SCAN+rVV10": -2.24, "HSE06+rVV10": -2.22, "rev-vdW-DF2": -2.44, "RPBE": -2.35}, "top_over_an_adatom_on_the_perfect_sheet_eV": {"r²SCAN+rVV10": -0.57, "HSE06+rVV10": -0.88, "rev-vdW-DF2": -0.66, "RPBE": -0.39}}, "agreement": {"barrier_from_above": "The 4 functionals span 0.42 eV (30% of r²SCAN+rVV10's value), and agree on the sign.", "binding_energy": "The 4 functionals span 0.87 eV (19% of r²SCAN+rVV10's value), and agree on the sign.", "top_over_the_free_atom": "The 4 functionals span 0.91 eV (30% of r²SCAN+rVV10's value), and agree on the sign."}, "landing_from_above": {"height_A": 1.57, "nearest_neighbours_A": {"S": [2.39, 2.66], "Mo": [2.4, 2.44, 2.62]}, "guest_hirshfeld_moment_muB": 0.82, "guest_bader_charge_e": 0.85, "largest_move_of_a_sheet_atom_A": 0.32, "cell_moment_muB": {"r²SCAN+rVV10": 1.0, "HSE06+rVV10": 1.0, "rev-vdW-DF2": 1.0, "RPBE": 1.0}, "highest_filled_and_lowest_empty_level_from_the_upper_vacuum_eV": {"r²SCAN+rVV10": [-5.38, -4.87], "HSE06+rVV10": [-5.95, -4.8]}}, "deepest_minimum": {"height_A": 1.67, "nearest_neighbours_A": {"S": [2.29, 2.31, 2.54], "Mo": [2.31, 2.49, 3.02]}, "guest_hirshfeld_moment_muB": 0.09, "guest_bader_charge_e": 1.04, "sheet_bonds_opened": ["Mo–S from 2.53 to 4.19 Å"], "sheet_bonds_made": ["Mo–S from 3.59 to 2.47 Å"], "largest_move_of_a_sheet_atom_A": 1.59, "cell_moment_muB": {"r²SCAN+rVV10": 1.0, "HSE06+rVV10": 1.0, "rev-vdW-DF2": 1.0, "RPBE": 1.0}, "highest_filled_and_lowest_empty_level_from_the_upper_vacuum_eV": {"r²SCAN+rVV10": [-5.62, -5.12], "HSE06+rVV10": [-5.86, -5.02]}}, "top_of_the_path": {"height_A": 0.44, "nearest_neighbours_A": {"Mo": [2.17, 2.4, 2.82, 3.08], "S": [2.42, 2.64, 2.67]}, "guest_hirshfeld_moment_muB": 1.51, "guest_bader_charge_e": 0.98, "sheet_bonds_opened": ["Mo–S from 2.53 to 4.40 Å", "Mo–S from 2.53 to 4.03 Å"], "sheet_bonds_made": ["Mo–S from 3.59 to 2.42 Å", "Mo–S from 3.59 to 2.48 Å"], "largest_move_of_a_sheet_atom_A": 1.61, "cell_moment_muB": {"r²SCAN+rVV10": 3.0, "HSE06+rVV10": 3.0, "rev-vdW-DF2": 3.0, "RPBE": 3.0}, "highest_filled_and_lowest_empty_level_from_the_upper_vacuum_eV": {"r²SCAN+rVV10": [-5.58, -5.21], "HSE06+rVV10": [-5.93, -5.09]}, "energy_of_bending_the_sheet_alone_eV": 1.55}, "path": {"about": "From above to below, in r²SCAN+rVV10, without the finer mesh. Energies count from the landing from above, and the images' include the smearing's entropy.", "steps": [{"minimum_eV": 0.0, "height_A": 1.57, "nearest_neighbours_A": {"S": [2.39, 2.66], "Mo": [2.4, 2.44, 2.62]}}, {"hop": "climbed", "top_eV": 0.15, "images_height_A": [1.57, 1.48, 1.54, 1.57, 1.59], "images_eV": [0.0, 0.08, 0.15, -0.02, -0.2], "images_cell_moment_muB": [1.0, 1.0, 1.0, 1.0, 1.0]}, {"minimum_eV": -0.2, "height_A": 1.59, "nearest_neighbours_A": {"S": [2.29, 2.34, 2.54], "Mo": [2.35, 2.46, 2.77, 3.25]}}, {"hop": "climbed", "top_eV": 0.88, "images_height_A": [1.59, 1.74, 1.75, 1.62, 1.65, 1.68], "images_eV": [-0.2, 0.41, 0.49, 0.88, 0.41, 0.17], "images_cell_moment_muB": [1.0, 1.0, 1.0, 1.0, 1.0, 1.0]}, {"minimum_eV": 0.17, "height_A": 1.68, "nearest_neighbours_A": {"Mo": [2.35, 2.36, 2.67], "S": [2.57]}}, {"hop": "climbed", "top_eV": 0.21, "images_height_A": [1.68, 1.76, 1.91, 1.82, 1.73], "images_eV": [0.17, 0.21, 0.05, -0.16, -0.28], "images_cell_moment_muB": [1.0, 1.0, 1.0, 1.0, 1.0]}, {"minimum_eV": -0.28, "height_A": 1.73, "nearest_neighbours_A": {"Mo": [2.34, 2.48, 2.87], "S": [2.42, 2.64]}}, {"hop": "climbed", "top_eV": 0.04, "images_height_A": [1.73, 1.73, 1.72, 1.7, 1.67], "images_eV": [-0.28, -0.16, 0.04, -0.16, -0.29], "images_cell_moment_muB": [1.0, 1.0, 1.0, 1.0, 1.0]}, {"minimum_eV": -0.29, "height_A": 1.67, "nearest_neighbours_A": {"S": [2.29, 2.31, 2.54], "Mo": [2.31, 2.49, 3.02]}}, {"hop": "a copy of another by symmetry", "top_eV": 0.48, "images_height_A": [1.67, 1.69, 1.67, 1.65, 1.6], "images_eV": [-0.29, -0.05, 0.48, 0.13, -0.05], "images_cell_moment_muB": [1.0, 1.0, 1.0, 1.0, 1.0]}, {"minimum_eV": -0.05, "height_A": 1.6, "nearest_neighbours_A": {"S": [2.31, 2.34, 2.53], "Mo": [2.38, 2.45, 3.18]}}, {"hop": "a copy of another by symmetry", "top_eV": 1.32, "images_height_A": [1.6, 1.6, 1.51, 1.1, 0.44, 0.0], "images_eV": [-0.05, 0.36, 0.3, 0.73, 1.34, 1.08], "images_cell_moment_muB": [1.0, 1.0, 1.0, 1.0, 1.0, 1.0], "its_dips_relaxed": [{"minimum_eV": 0.14, "height_A": 1.59, "nearest_neighbours_A": {"S": [2.32, 2.34, 2.54], "Mo": [2.52, 2.56, 3.17]}}]}, {"minimum_eV": 1.08, "height_A": -0.0, "nearest_neighbours_A": {"Mo": [2.2, 2.33, 2.79, 2.91], "S": [2.51, 2.51, 2.61, 2.61]}}, {"hop": "climbed", "top_eV": 1.32, "images_height_A": [-0.0, -0.44, -1.1, -1.51, -1.6, -1.6], "images_eV": [1.08, 1.34, 0.73, 0.3, 0.36, -0.05], "images_cell_moment_muB": [1.0, 1.0, 1.0, 1.0, 1.0, 1.0], "its_dips_relaxed": [{"minimum_eV": 0.14, "height_A": -1.59, "nearest_neighbours_A": {"S": [2.32, 2.34, 2.54], "Mo": [2.52, 2.56, 3.17]}}]}, {"minimum_eV": -0.05, "height_A": -1.6, "nearest_neighbours_A": {"S": [2.31, 2.34, 2.53], "Mo": [2.38, 2.45, 3.18]}}, {"hop": "climbed", "top_eV": 0.48, "images_height_A": [-1.6, -1.65, -1.67, -1.69, -1.67], "images_eV": [-0.05, 0.13, 0.48, -0.05, -0.29], "images_cell_moment_muB": [1.0, 1.0, 1.0, 1.0, 1.0]}, {"minimum_eV": -0.29, "height_A": -1.67, "nearest_neighbours_A": {"S": [2.29, 2.31, 2.54], "Mo": [2.31, 2.49, 3.02]}}, {"hop": "a copy of another by symmetry", "top_eV": 0.04, "images_height_A": [-1.67, -1.7, -1.72, -1.73, -1.73], "images_eV": [-0.29, -0.16, 0.04, -0.16, -0.28], "images_cell_moment_muB": [1.0, 1.0, 1.0, 1.0, 1.0]}, {"minimum_eV": -0.28, "height_A": -1.73, "nearest_neighbours_A": {"Mo": [2.34, 2.48, 2.87], "S": [2.42, 2.64]}}, {"hop": "a copy of another by symmetry", "top_eV": 0.21, "images_height_A": [-1.73, -1.82, -1.91, -1.76, -1.68], "images_eV": [-0.28, -0.16, 0.05, 0.21, 0.17], "images_cell_moment_muB": [1.0, 1.0, 1.0, 1.0, 1.0]}, {"minimum_eV": 0.17, "height_A": -1.68, "nearest_neighbours_A": {"Mo": [2.35, 2.36, 2.67], "S": [2.57]}}, {"hop": "a copy of another by symmetry", "top_eV": 0.88, "images_height_A": [-1.68, -1.65, -1.62, -1.75, -1.74, -1.59], "images_eV": [0.17, 0.41, 0.88, 0.49, 0.41, -0.2], "images_cell_moment_muB": [1.0, 1.0, 1.0, 1.0, 1.0, 1.0]}, {"minimum_eV": -0.2, "height_A": -1.59, "nearest_neighbours_A": {"S": [2.29, 2.34, 2.54], "Mo": [2.35, 2.46, 2.77, 3.25]}}, {"hop": "a copy of another by symmetry", "top_eV": 0.15, "images_height_A": [-1.59, -1.57, -1.54, -1.48, -1.57], "images_eV": [-0.2, -0.02, 0.15, 0.08, 0.0], "images_cell_moment_muB": [1.0, 1.0, 1.0, 1.0, 1.0]}, {"minimum_eV": 0.0, "height_A": -1.57, "nearest_neighbours_A": {"S": [2.39, 2.66], "Mo": [2.4, 2.44, 2.62]}}], "crosses_this_far_from_the_axis_A": 2.9, "higher_paths_tops_eV": [1.43, 1.43]}, "structures": {"about": "Cartesian positions in Å, from r²SCAN+rVV10, of the guest and of 24 of the sheet's atoms about its way.", "cell": [[14.276, 8.242, 0.0], [-14.276, 8.242, 0.0], [0.0, 0.0, 17.0]], "empty": ["Mo 2.15 -0.56 0.00", "S 3.81 -1.35 1.55", "S 3.81 -1.35 -1.55", "S -3.83 1.38 -1.55", "Mo 5.48 -0.45 0.00", "Mo -0.66 -0.38 0.00", "Mo -2.22 2.19 0.00", "S -2.34 4.01 1.55", "S -2.34 4.01 -1.55", "Mo 0.59 2.14 0.00", "S 2.14 1.23 1.56", "S 2.14 1.23 -1.56", "Mo -0.80 4.97 0.00", "S 0.73 3.98 1.55", "S 0.73 3.98 -1.55", "Mo 3.86 2.23 0.00", "S 5.49 1.37 1.55", "S 5.49 1.37 -1.55", "Mo 2.35 4.97 0.00", "S 3.93 4.07 1.54", "S 3.93 4.07 -1.55", "Mo 0.79 -3.02 0.00", "S -2.11 -1.22 1.58", "S -2.11 -1.22 -1.58"], "landing_from_above": ["V -1.17 0.96 1.54", "Mo 2.21 -0.59 0.03", "S 3.85 -1.38 1.59", "S 3.84 -1.36 -1.53", "S -3.91 1.38 -1.59", "Mo 5.49 -0.46 0.02", "Mo -0.49 -0.61 -0.15", "Mo -2.35 2.34 -0.09", "S -2.38 4.09 1.51", "S -2.35 4.17 -1.65", "Mo 0.61 2.16 0.05", "S 2.16 1.23 1.61", "S 2.15 1.20 -1.52", "Mo -0.81 5.02 -0.02", "S 0.70 4.01 1.57", "S 0.73 3.99 -1.53", "Mo 3.86 2.22 0.03", "S 5.49 1.37 1.57", "S 5.48 1.37 -1.52", "Mo 2.33 4.97 0.02", "S 3.91 4.07 1.57", "S 3.92 4.06 -1.52", "Mo 0.83 -3.07 -0.03", "S -2.07 -1.26 1.54", "S -2.20 -1.27 -1.62"], "deepest_minimum": ["V 2.27 2.12 1.60", "Mo 2.32 -0.40 -0.08", "S 3.90 -1.24 1.50", "S 3.91 -1.38 -1.60", "S -3.91 1.37 -1.57", "Mo 5.55 -0.45 -0.08", "Mo -0.93 -0.01 0.08", "Mo -2.34 2.13 0.01", "S -2.34 3.99 1.57", "S -2.33 4.00 -1.53", "Mo 0.75 2.05 -0.14", "S 0.84 0.34 1.77", "S 2.30 1.28 -1.72", "Mo -0.78 4.92 0.03", "S 0.83 3.93 1.59", "S 0.78 4.02 -1.56", "Mo 3.99 2.30 -0.19", "S 5.50 1.38 1.44", "S 5.62 1.33 -1.69", "Mo 2.39 4.99 0.00", "S 3.95 4.03 1.54", "S 3.97 4.18 -1.63", "Mo 0.82 -3.02 0.03", "S -2.25 -1.19 1.62", "S -2.17 -1.19 -1.54"], "top_of_the_path": ["V 2.23 1.91 0.47", "Mo 2.16 -0.88 0.08", "S 3.85 -1.35 1.64", "S 3.82 -1.33 -1.53", "S -3.87 1.43 -1.59", "Mo 5.49 -0.39 0.03", "Mo -0.52 -0.72 -0.02", "Mo -2.40 2.50 -0.02", "S -2.38 4.21 1.60", "S -2.39 4.24 -1.61", "Mo -0.11 2.20 0.01", "S 0.74 0.45 1.69", "S 0.99 0.62 -1.47", "Mo -0.79 5.06 0.01", "S 0.78 3.89 1.55", "S 0.71 3.92 -1.51", "Mo 4.27 2.45 -0.01", "S 5.65 1.41 1.61", "S 5.63 1.35 -1.62", "Mo 2.44 4.95 -0.01", "S 4.06 4.20 1.59", "S 4.04 4.19 -1.62", "Mo 0.93 -3.15 0.01", "S -2.20 -1.31 1.55", "S -2.18 -1.31 -1.61"]}, "run_times": ["relaxation with r²SCAN+rVV10 in our DFT code (3 atoms): 6 s on 8 vCPUs (AMD EPYC).", "starting structures, relaxed by the learned potential PET-MAD-S 1.6 (77 atoms): 58 s on 4 vCPUs (AMD EPYC).", "r²SCAN+rVV10 relaxations in our DFT code, with searches for lower electronic states, 35 runs (77 to 78 atoms): 103 to 1,499 s each on 16 vCPUs (AMD EPYC, Intel Xeon).", "a search for resting places and paths, by the learned potential PET-MAD-S 1.6 (78 atoms): 2,502 s on 8 vCPUs (AMD EPYC).", "r²SCAN+rVV10 climbing elastic band in our DFT code, with a search for lower electronic states at its top, 11 runs (78 atoms): 1,126 to 4,603 s each on 16 vCPUs (AMD EPYC, AMD EPYC 9755, Intel Xeon).", "single points in our DFT code, with searches for lower electronic states, by r²SCAN+rVV10, rev-vdW-DF2, RPBE, 6 runs (1 to 78 atoms): 73 to 1,620 s each on 16 vCPUs (AMD EPYC, AMD EPYC 9755, Intel Xeon).", "HSE06+rVV10 single point in our DFT code, started from r²SCAN+rVV10's, with searches for lower electronic states, 3 runs (78 atoms): 1,478 to 2,751 s each on 16 vCPUs (AMD EPYC, Intel Xeon).", "single points in our DFT code, with searches for lower electronic states, by r²SCAN+rVV10 (77 atoms): 209 s on 16 vCPUs (Intel Xeon).", "HSE06+rVV10 single point in our DFT code, started from r²SCAN+rVV10's, with searches for lower electronic states, 2 runs (1 to 77 atoms): 24 to 68 s each on one H200.", "r²SCAN+rVV10 relaxation of the solid metal in our DFT code (1 atoms): 11 s on 8 vCPUs (AMD EPYC)."]}